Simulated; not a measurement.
{"formula": "CaFe4Sb12", "space_group": "Im-3", "property": "relaxed structure and ground state", "method": {"name": "r²SCAN+D3", "program": "dft", "in_general": "The crystal is relaxed with density functional theory in a plane-wave PAW code, using r²SCAN+D3, with spin. That is r²SCAN, a meta-GGA functional, with the D3(BJ) correction for dispersion forces. DFT starts from a learned potential's guess (PET-MAD or PET-OMat) where that lies near the starting structure, and from the starting structure too where the guess goes far. A few collinear magnetic orders are tried wherever a moment survives, and the relaxation keeps the starting symmetry unless such an order lowers it. All this is at 0 K, for perfectly ordered crystals, without zero-point energy, spin–orbit coupling or a Hubbard U. D3 adds an attraction between pairs of atoms, whose strength goes by their elements and their numbers of neighbours. It is used with Becke–Johnson damping and without its three-body term. D4 has one, but its pair terms differ too, since they depend on charges and have other fitted numbers. In the binding between layers, chains or molecules, that difference outweighed the triples in about half of 38 crystals that we compared. For some elements the pairs' strength can change abruptly with the number of neighbours, which put steps of up to 75 meV per atom in the energies of their measured crystals as we scaled the cells. Such steps turned up with Cr, Mn, Fe, Co, Ni, Ge, Mo, Tc, Ru, Pd, In, Sn, W, Re, Tl and Pb, though seldom with some of them.", "caveats": ["In our tests, without D3, r²SCAN made most magnetic metals' net moments too large, a few by over half. A weak moment can be several times too large, and even a large one may not be real.", "r²SCAN puts the magnetic metals Cr, Fe and Co too low in energy beside many of their compounds, so one that has been made can seem unstable, most of all where that element is among its competing phases. In our tests, the formation energies of CoSb, Co₂P, Zr₂Co, HfCo₂, FeGe, FeSi and Cr₃Si lay about 0.1 to 0.2 eV per atom above measured ones, but those of Pt's alloys with Cr or Fe (CrPt₃, FePt, FePt₃ and Fe₃Pt) lay about as far below."]}, "notes": ["r²SCAN puts the magnetic metals Cr, Fe and Co too low in energy beside many of their compounds, so one that has been made can seem unstable, most of all where that element is among its competing phases. In our tests, the formation energies of CoSb, Co₂P, Zr₂Co, HfCo₂, FeGe, FeSi and Cr₃Si lay about 0.1 to 0.2 eV per atom above measured ones, but those of Pt's alloys with Cr or Fe (CrPt₃, FePt, FePt₃ and Fe₃Pt) lay about as far below.", "In our tests, without D3, r²SCAN made most magnetic metals' net moments too large, a few by over half. A weak moment can be several times too large, and even a large one may not be real.", "The dispersion term of r²SCAN+D3 can change abruptly with an atom's number of neighbours. As we scaled measured crystals' cells, this put steps of up to 43 meV per atom in the energies of some with Fe. We didn't check this crystal or its elements' references for such a step. One could make its cell and energy wrong."], "values": {"volume_Å3_per_atom": 22.41, "density_g_per_cm3": 7.52, "formation_energy_eV_per_atom": -0.113, "band_gap_eV": 0.0, "magnetic_order": "antiferromagnetic", "net_spin_moment_μB_per_formula_unit": 0.0, "largest_atomic_spin_moment_μB": 1.34}, "structure": {"cell": {"a": 9.133}, "sites": [["Ca", "2a", 0, 0, 0], ["Fe", "8c", 0.25, 0.25, 0.25], ["Sb", "24g", 0, 0.1601, 0.3363]], "relaxed_in": "r²SCAN+D3", "starting_structure": "a calculated one from the Materials Project", "before_relaxation": {"space_group": "Im-3", "cell": {"a": 9.159}, "sites": [["Ca", "2a", 0, 0, 0], ["Fe", "8c", 0.25, 0.25, 0.25], ["Sb", "24g", 0, 0.1606, 0.3349]]}}, "notes_on_the_results": {"notes": ["Relaxed CaFe₄Sb₁₂: space group Im-3, 17 atoms in the primitive cell, 22.41 Å³ per atom, 7.52 g/cm³", "Neighbours: Ca has 12 Sb at 3.40 Å [distorted icosahedron]. Fe has 6 Sb at 2.55 Å [octahedron, angles 85 to 95°]. Sb has 2 Fe at 2.55 Å (127° apart), 2 Sb at 2.92 and 2.99 Å and 1 Ca at 3.40 Å. The shortest Ca–Fe distance is 3.95 Å.", "Formation energy: −0.113 eV per atom, from fcc Ca (space group Fm-3m), ferromagnetic bcc Fe (space group Im-3m) and rhombohedral Sb (space group R-3m).", "Magnetism: antiferromagnetic, with no net moment. Spins are opposed in all of the Fe–Fe pairs at 4.57 Å and in none at 6.46 Å. The spins form alternating (111) layers, 2.6 Å apart. The moments within atomic spheres, whose radii are about 0.4 of each atom's shortest bond and so grow with it, are Fe ±1.34 μB.", "This is the lowest state found from 11 collinear starts. On the structure relaxed from parallel spins, rougher runs with fewer k-points give the states these energies in meV per Fe, by the share of Fe–Fe pairs that are opposed: this order (all at 4.55 Å), −28; half at 4.55 Å, −8.7; 2/3 at 4.55 Å, −8.4; 1/3 at 4.55 Å, −1.9; parallel (0.8 μB on Fe), 0. With each relaxed and with the full k-points, this state lies 34 meV per Fe below parallel spins. The list leaves out the state without moments, which lies at +126.", "Band gap (r²SCAN+D3): none, so it is a metal. The density of states at the Fermi level, averaged over about 0.1 eV, is 0.27 per eV per atom."]}, "run_times": {"this_calculation": ["r²SCAN+D3 single point, 6 runs (17 atoms): from 8 s (5×5×5 k-mesh, light settings) to 23 s (108 k-points, spin-polarised, light settings) on 4 vCPUs (AMD EPYC), summing to 79 s.", "r²SCAN+D3 single point, 13 runs (spin-polarised): from 9 s (17 atoms, 5×5×5 k-mesh, light settings) to 61 s (34 atoms, 128 k-points) on 16 vCPUs (AMD EPYC), summing to 5.5 min.", "r²SCAN+D3 relaxation, 5 runs (spin-polarised): from 11 s (17 atoms, 5×5×5 k-mesh, 5 steps) to 29 s (34 atoms, 54 k-points, 6 steps) on 16 vCPUs, summing to 96 s.", "r²SCAN+D3 single point with band energies (34 atoms, 128 k-points, bands at 32 k-points, spin-polarised): 53 s on 16 vCPUs (AMD EPYC).", "s-dftd3, D3 dispersion energies at several volumes (17 atoms): 2 s on 4 vCPUs (AMD EPYC).", "Together these used 2.2 vCPU-hours."]}}